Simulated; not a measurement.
{"formula": "Cu3Al", "space_group": "P6_3/mmc", "property": "electron–phonon coupling and superconductivity", "method": {"name": "Harmonic phonons and their coupling to the electrons by linear response in r²SCAN, without spin–orbit coupling, and then the isotropic Eliashberg equations, with an assumed μ* of 0.13, the conventional value (arXiv:cond-mat/9604124), which we take at the phonons' root mean square energy", "program": "dft", "known_error": "In our tests on 39 superconductors it gave 0.3 to 5.5 times the measured transition temperature, and typically 1.3 times, on 20 its λ was typically 1.5 times the value inferred from experiment, and a few metals that hardly superconduct, or don't, got transitions of up to 12 K."}, "notes": ["The mesh of phonons stands for a supercell 13 Å wide. The electrons' smearing of 0.4 eV, with which the phonons were calculated, can hide a weak charge-density wave. For the sums over the Fermi surface, the phonons and their coupling were interpolated onto a much denser mesh.", "A transition temperature of zero means that none was found down to 0.1 K."], "caution": "Some of these results are doubtful; see the notes after them.", "values": {"electron_phonon_coupling_lambda": 0.27, "lambda_by_the_element_that_moves": {"Cu": 0.21, "Al": 0.06}, "three_lowest_branches_share_of_lambda_percent": 28, "most_strongly_coupled_share_of_the_zone_that_gives_half_of_lambda_percent": 43, "superconducting_temperature_K": 0.0, "superconducting_temperature_at_other_mu_star_K": {"0.10": 0, "0.16": 0}, "superconducting_temperature_anisotropic_K": 0.0, "sommerfeld_coefficient_with_phonon_enhancement_mJ_per_K2_per_mol_of_formula_units": 3.7, "states_of_both_spins_at_fermi_level_per_eV_per_atom": 0.31, "plasma_energy_eV": 8.2, "root_mean_square_fermi_speed_1e6_m_per_s": 1.01, "coupling_weighted_logarithmic_mean_phonon_energy_meV": 18, "coupling_weighted_root_mean_square_phonon_energy_meV": 23, "lambda_times_mean_square_phonon_energy_meV2": 140, "phonon_energy_below_which_half_of_lambda_lies_meV": 18, "highest_phonon_energy_meV": 39}, "structure": {"cell": {"a": 5.158, "c": 4.187}, "sites": [["Cu", "6h", 0.8344, 0.6688, 0.25], ["Al", "2c", "1/3", "2/3", 0.25]], "relaxed_in": "r²SCAN", "starting_structure": "a calculated one from the Materials Project"}, "ground_state": {"method": "r²SCAN", "program": "dft", "energy_above_hull_meV_per_atom": 0, "magnetic_order": "none"}, "notes_on_the_results": {"notes": ["With an eighth of the points on the mesh for the Fermi surface, λ comes out 2% lower. The full mesh's density of states is within 3% of the converged one. The phonons' own mesh wasn't refined. The phonons were calculated directly at none of the wavevectors that would double the primitive cell, so an instability there could be missed."]}, "run_times": {"this_property": ["r²SCAN single point, 2 runs (8 atoms): 6 s (150 k-points) and 12 s (1,200 k-points) on 4 vCPUs (AMD EPYC).", "r²SCAN relaxation (8 atoms, 441 k-points, 5 steps): 10 s on 4 vCPUs (AMD EPYC).", "r²SCAN DFPT electron–phonon coupling with its ground state, Boltzmann resistivity and Eliashberg equations (8 atoms, 9×9×9 k-mesh, 3×3×3 q-mesh, 20×20×20 fine k- and q-mesh): 5.8 min on 60 vCPUs (AMD EPYC).", "Together these used 5.8 vCPU-hours."]}}